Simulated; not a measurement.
{"molecule": "MnMe(CO)2", "what": "How dicarbonyl(methyl)manganese ionises, takes up an electron and breaks into ions, in the gas", "formula": "C3H3MnO2", "ligands": {"Me": "methyl", "CO": "carbonyl"}, "about": "Each species is calculated as one molecule in vacuum, in its lowest form found. Molecules are chosen to fill series, and some have never been made.", "series": ["The ions of MMe(CO)2, in the gas", "The ions of Mn(CO)2X, in the gas", "The ions of MnMe(CO)ₙ, in the gas", "Ions by the loss of Me from MMe(CO)2, in the gas", "Ions by the loss of X from Mn(CO)2X, in the gas", "Ions by the loss of Me from MnMe(CO)ₙ, in the gas", "Ions by the loss of CO from MMe(CO)2, in the gas", "Ions by the loss of CO from Mn(CO)2X, in the gas", "Ions by the loss of CO from MnMe(CO)ₙ, in the gas"], "method": {"program": "PySCF 2.15.1, with density fitting. Our own code converges most of its orbitals, by direct minimisation, moves the atoms, and does some of its sums in a faster order.", "structures": "Relaxed in ωB97X-D3(BJ) and def2-TZVP (def2-SVP on C and H past 12 atoms), with core potentials beyond Kr, and with diffuse s and p functions for an anion. Differences of its forces gave the harmonic vibrations. Hirshfeld's charges and spins rest on spherical, spin-restricted Hartree–Fock atoms in their ground configurations, with fractional fillings.", "search": "A neutral's shapes, conformers and spins were searched with the learned potential OrbMol-v2, and then with DFT. Each ion was relaxed in its likely spins, first in def2-SVP, from the neutral's structure, from forms that the potential proposed and, with up to 8 atoms, from stretched and bent ones. It's the lowest form that any start reached, even if its bonds changed. Other isomers weren't searched for, and may lie lower.", "energies": "Differences of single points on those structures, with all electrons and scalar relativity (X2C), in x2c-TZVPPall with diffuse s, p and d functions (on H, x2c-TZVPall with a diffuse s). Each electronic state is the lowest found in ωB97X-D3(BJ), and the other methods start from it. Open shells are unrestricted, and so is a singlet where that was found to lower it. The main method is ωB97M-V, whose VV10 term is added after convergence, and B2GP-PLYP is a double hybrid. Each species has the spin that is lowest in ωB97M-V, unless all three other functionals put another lower. PBE0, and r²SCAN more so, tend to spread a hole or an extra electron too widely, which makes such ions too stable. An anion counts only if it holds its electron, in ωB97M-V and at its own structure, since the energy of one that doesn't depends on the basis.", "CCSD(T)": "On BHandHLYP's determinant of the same state, in x2c-QZVPPall with diffuse s to f functions (on H, x2c-TZVPPall with diffuse s and p). The empty orbitals are cut to the natural ones with fillings over about 10⁻⁴, and MP2 adds the rest. The valence is correlated, with the outer core of groups 1 to 12 and the filled d shell of groups 13 and 14. It isn't extrapolated to a complete basis.", "shared_terms": "Every method's value includes the same spin–orbit shift, from two-component X2C with Boettger's screening, in a split-valence basis, with 30% exact and 70% non-collinear Slater exchange, whose spin part is scaled where a transition metal's spin would otherwise change. In tests that scaling itself lowered a state by up to 0.14 eV (2% of an ionisation energy), and which states had it isn't recorded. The shift can also miss much of a degenerate level's lowering, which matters most in small radicals of heavy metals. Adiabatic values and thresholds are for 0 K, with the same unscaled zero-point energies. Vertical ones have none. An affinity is positive where the anion lies below the neutral.", "neutrals_whose_search_was_refined_in_PBE0-D3(BJ)_in_dft": ["CH3", "CO"]}, "checks_against_measurements": ["On 24 measured vertical ionisation energies of transition metals' compounds (d⁰ and d¹⁰ halides and oxides, metallocenes and two carbonyls), ωB97M-V is off by a mean of 0.22 eV (2.3%), which passes the limit of 5% that was set beforehand, as do its trends. It had no case like this one, so this counts as unchecked.", "On 23 measured adiabatic ionisation energies of transition metals' compounds (small oxides, carbonyls, Cp compounds and three monofluorides), ωB97M-V is off by a mean of 0.22 eV (2.9%), which passes the limit of 5% that was set beforehand, as do its trends. It had no case like this one, so this counts as unchecked.", "On 36 measured adiabatic electron affinities of transition metals' compounds (mostly oxides and carbonyls, with only two halides), ωB97M-V is off by a mean of 0.20 eV (9.8%), which passes the limit of 12% that was set beforehand, as do its trends. It had no case like this one, so this counts as unchecked.", "On 14 measured vertical detachment energies (two thirds of them of metal halides' closed-shell anions), ωB97M-V is off by a mean of 0.13 eV (2.7%), but that is too few to judge. It gave no value for 1 more. Its mean signed error is -2.0%, and its largest is 0.22 eV. Its differences between related molecules are 17% off, and 5 of the 5 that are clearly not zero have the right sign. The other methods' mean errors are PBE0-D3(BJ) 11.1% on 14, r²SCAN-D4 15.0% on 14, B2GP-PLYP-D3(BJ) 5.4% on 14, CCSD(T) 1.2% on 14.", "On 16 measured thresholds of dissociative ionisation (of halomethanes, three hydrides and three carbonyls), ωB97M-V is off by a mean of 0.25 eV (2.1%), which passes the limit of 3% that was set beforehand, as do its trends. It had no case like this one, so this counts as unchecked.", "Vertical affinities and the other thresholds have no check of their own."], "check_of_the_search": "120 of these molecules, of up to 25 atoms, were drawn at random and calculated again from other starts, with twice the search. Of 63 main-group ones, 59 kept their ionisation energies and adiabatic affinity within 0.05 eV (about 0.5% of an ionisation energy), and in 1 a value changed by over 0.2 eV or only one search found the ion. Of 57 with a transition metal, 54 kept their ionisation energies and adiabatic affinity within 0.05 eV (about 0.5% of an ionisation energy), and in none a value changed by over 0.2 eV or only one search found the ion.", "check_in_a_second_code": "Psi4 1.11 repeated ωB97M-V's single points for 56 small molecules drawn at random, from its own first guess and with no search for the electronic state. Of 99 adiabatic ionisation energies and affinities, 88 agree within 0.02 eV (about 0.2% of an ionisation energy, or 1% of an affinity), and 9 differ by over 0.1 eV. In 8 of those Psi4's total energies are the higher, as they would be if it stopped in a higher state. The median difference is 0.3 meV. ", "doubts": ["Some of these results are doubtful; see the notes after them."], "ionisation": {"vertical_ionisation_energy": {"eV": {"ωB97M-V": 6.96, "PBE0-D3(BJ)": 7.08, "r²SCAN-D4": 7.19, "B2GP-PLYP-D3(BJ)": 6.69, "CCSD(T)": 6.71}, "agreement": "They agree on its sign, and span 0.50 eV (7% of ωB97M-V's).", "of_which_eV": {"spin–orbit": 0.0}}, "adiabatic_ionisation_energy": {"eV": {"ωB97M-V": 6.39, "PBE0-D3(BJ)": 6.63, "r²SCAN-D4": 6.94, "B2GP-PLYP-D3(BJ)": 6.14, "CCSD(T)": 6.24}, "agreement": "They agree on its sign, and span 0.80 eV (13% of ωB97M-V's).", "of_which_eV": {"zero-point": 0.0, "spin–orbit": 0.0}}, "the_ion's_relaxation_from_the_neutral's_structure_in_ωB97M-V_eV": -0.57, "the_orbital_that_is_emptied_in_ωB97M-V": {"percent_on": {"C 2p": 37, "Mn 3d": 36, "O 2p": 18, "Mn 4s": 5}, "rms_radius_Å": 1.9, "without_that_electron_it_is_a": "sextet"}}, "attachment": {"vertical_electron_affinity": {"eV": {"ωB97M-V": 0.82, "PBE0-D3(BJ)": 0.99, "r²SCAN-D4": 1.2, "B2GP-PLYP-D3(BJ)": 0.58, "CCSD(T)": 0.77}, "agreement": "They agree on its sign, and span 0.62 eV (76% of ωB97M-V's).", "of_which_eV": {"spin–orbit": 0.0}}, "adiabatic_electron_affinity": {"eV": {"ωB97M-V": 1.2, "PBE0-D3(BJ)": 1.37, "r²SCAN-D4": 1.64, "B2GP-PLYP-D3(BJ)": 1.16, "CCSD(T)": 1.35}, "agreement": "They agree on its sign, and span 0.48 eV (40% of ωB97M-V's).", "of_which_eV": {"zero-point": 0.01, "spin–orbit": 0.0}}, "anion's_vertical_detachment_energy": {"eV": {"ωB97M-V": 1.69, "PBE0-D3(BJ)": 1.81, "r²SCAN-D4": 2.02, "B2GP-PLYP-D3(BJ)": 1.64, "CCSD(T)": 1.72}, "agreement": "They agree on its sign, and span 0.38 eV (22% of ωB97M-V's).", "of_which_eV": {"spin–orbit": 0.0}}, "the_ion's_relaxation_from_the_neutral's_structure_in_ωB97M-V_eV": -0.37, "the_extra_electron's_orbital_in_the_relaxed_anion_in_ωB97M-V": {"percent_on": {"C 2p": 45, "O 2p": 25, "Mn 3d": 24, "beyond the free atoms' filled and partly filled shells": 6}, "rms_radius_Å": 1.8, "without_that_electron_it_is_a": "quintet"}}, "breaking": {"a_threshold_is": "The least energy that an electron has to bring, for two parts at rest in their lowest forms. An ion can appear later than that, since no barrier or rate of breaking is calculated, and attachment happens only at the molecule's resonances, which aren't calculated either. A negative threshold means that the step gives out energy. To break a bond into neutrals or an ion pair, an electron usually has to excite the molecule first, which can take several eV more than the energy given. Only the breaks that are listed were calculated, and another, such as one within a ligand or the loss of H2 or HX, may need less.", "breaks": [{"parts": [{"species": "Mn(CO)2", "name": "dicarbonylmanganese", "spins": {"Mn(CO)2": "quartet", "Mn(CO)2⁺": "quintet", "Mn(CO)2⁻": "triplet"}, "in_ωB97M-V_eV": {"adiabatic ionisation energy": 6.16, "adiabatic electron affinity": 0.71}}, {"species": "CH3", "name": "methyl radical", "spins": {"CH3": "doublet", "CH3⁺": "singlet", "CH3⁻": "singlet"}, "in_ωB97M-V_eV": {"adiabatic ionisation energy": 9.74, "adiabatic electron affinity": 0.05}}], "thresholds": [{"bond dissociation energy at 0 K": "MnMe(CO)2 → Mn(CO)2 + CH3", "eV": {"ωB97M-V": 2.45, "PBE0-D3(BJ)": 2.04, "r²SCAN-D4": 1.56, "B2GP-PLYP-D3(BJ)": 1.77, "CCSD(T)": 2.23}, "agreement": "They agree on its sign, and span 0.89 eV (36% of ωB97M-V's).", "of_which_eV": {"zero-point": -0.08, "spin–orbit": 0.0}}, {"dissociative ionisation": "e⁻ + MnMe(CO)2 → Mn(CO)2⁺ + CH3 + 2 e⁻", "eV": {"ωB97M-V": 8.61, "PBE0-D3(BJ)": 8.7, "r²SCAN-D4": 8.77, "B2GP-PLYP-D3(BJ)": 8.28, "CCSD(T)": 8.76}, "agreement": "They agree on its sign, and span 0.49 eV (6% of ωB97M-V's).", "of_which_eV": {"zero-point": -0.09, "spin–orbit": 0.0}, "dissociation_energy_of_MnMe(CO)2⁺_into_these_in_ωB97M-V_eV": 2.22}, {"dissociative ionisation": "e⁻ + MnMe(CO)2 → Mn(CO)2 + CH3⁺ + 2 e⁻", "eV": {"ωB97M-V": 12.19, "PBE0-D3(BJ)": 12.03, "r²SCAN-D4": 11.71, "B2GP-PLYP-D3(BJ)": 11.55, "CCSD(T)": 12.04}, "agreement": "They agree on its sign, and span 0.64 eV (5% of ωB97M-V's).", "of_which_eV": {"zero-point": -0.04, "spin–orbit": 0.0}, "dissociation_energy_of_MnMe(CO)2⁺_into_these_in_ωB97M-V_eV": 5.79}, {"dissociative attachment": "e⁻ + MnMe(CO)2 → Mn(CO)2⁻ + CH3", "eV": {"ωB97M-V": 1.74, "PBE0-D3(BJ)": 1.33, "r²SCAN-D4": 0.88, "B2GP-PLYP-D3(BJ)": 1.5, "CCSD(T)": 1.61}, "agreement": "They agree on its sign, and span 0.86 eV (49% of ωB97M-V's).", "of_which_eV": {"zero-point": -0.12, "spin–orbit": 0.0}, "dissociation_energy_of_MnMe(CO)2⁻_into_these_in_ωB97M-V_eV": 2.94}, {"dissociative attachment": "e⁻ + MnMe(CO)2 → Mn(CO)2 + CH3⁻", "eV": {"ωB97M-V": 2.4, "PBE0-D3(BJ)": 2.12, "r²SCAN-D4": 1.69, "B2GP-PLYP-D3(BJ)": 1.82, "CCSD(T)": 2.18}, "agreement": "They agree on its sign, and span 0.71 eV (30% of ωB97M-V's).", "of_which_eV": {"zero-point": -0.11, "spin–orbit": 0.0}, "dissociation_energy_of_MnMe(CO)2⁻_into_these_in_ωB97M-V_eV": 3.59}, {"ion pair": "e⁻ + MnMe(CO)2 → Mn(CO)2⁺ + CH3⁻ + e⁻", "eV": {"ωB97M-V": 8.55, "PBE0-D3(BJ)": 8.77, "r²SCAN-D4": 8.9, "B2GP-PLYP-D3(BJ)": 8.32, "CCSD(T)": 8.71}, "agreement": "They agree on its sign, and span 0.58 eV (7% of ωB97M-V's).", "of_which_eV": {"zero-point": -0.12, "spin–orbit": 0.0}}]}, {"parts": [{"species": "MnMe(CO)", "name": "carbonyl(methyl)manganese", "spins": {"MnMe(CO)": "quintet", "MnMe(CO)⁺": "sextet", "MnMe(CO)⁻": "quartet"}, "in_ωB97M-V_eV": {"adiabatic ionisation energy": 6.48, "adiabatic electron affinity": 0.78}}, {"species": "CO", "name": "carbon monoxide", "spins": {"CO": "singlet", "CO⁺": "doublet"}, "in_ωB97M-V_eV": {"adiabatic ionisation energy": 14.21}, "notes": ["No form of CO⁻ was found that holds its electron and lies less than 1 eV above CO, in ωB97X-D3(BJ) and without zero-point energy."]}], "thresholds": [{"bond dissociation energy at 0 K": "MnMe(CO)2 → MnMe(CO) + CO", "eV": {"ωB97M-V": 0.54, "PBE0-D3(BJ)": 0.69, "r²SCAN-D4": 0.83, "B2GP-PLYP-D3(BJ)": 0.59, "CCSD(T)": 0.57}, "agreement": "They agree on its sign, and span 0.29 eV (54% of ωB97M-V's).", "of_which_eV": {"zero-point": -0.07, "spin–orbit": 0.0}}, {"dissociative ionisation": "e⁻ + MnMe(CO)2 → MnMe(CO)⁺ + CO + 2 e⁻", "eV": {"ωB97M-V": 7.02, "PBE0-D3(BJ)": 7.28, "r²SCAN-D4": 7.64, "B2GP-PLYP-D3(BJ)": 6.77, "CCSD(T)": 6.88}, "agreement": "They agree on its sign, and span 0.87 eV (12% of ωB97M-V's).", "of_which_eV": {"zero-point": -0.05, "spin–orbit": 0.0}, "dissociation_energy_of_MnMe(CO)2⁺_into_these_in_ωB97M-V_eV": 0.63}, {"dissociative ionisation": "e⁻ + MnMe(CO)2 → MnMe(CO) + CO⁺ + 2 e⁻", "eV": {"ωB97M-V": 14.76, "PBE0-D3(BJ)": 14.66, "r²SCAN-D4": 14.66, "B2GP-PLYP-D3(BJ)": 14.62, "CCSD(T)": 14.57}, "agreement": "They agree on its sign, and span 0.19 eV (1% of ωB97M-V's).", "of_which_eV": {"zero-point": -0.07, "spin–orbit": 0.0}, "dissociation_energy_of_MnMe(CO)2⁺_into_these_in_ωB97M-V_eV": 8.36}, {"dissociative attachment": "e⁻ + MnMe(CO)2 → MnMe(CO)⁻ + CO", "eV": {"ωB97M-V": -0.23, "PBE0-D3(BJ)": 0.09, "r²SCAN-D4": 0.18, "B2GP-PLYP-D3(BJ)": 0.01, "CCSD(T)": -0.17}, "agreement": "They disagree on its sign, and span 0.41 eV (178% of ωB97M-V's).", "of_which_eV": {"zero-point": -0.08, "spin–orbit": 0.0}, "dissociation_energy_of_MnMe(CO)2⁻_into_these_in_ωB97M-V_eV": 0.96}, {"ion pair": "e⁻ + MnMe(CO)2 → MnMe(CO)⁻ + CO⁺ + e⁻", "eV": {"ωB97M-V": 13.98, "PBE0-D3(BJ)": 14.06, "r²SCAN-D4": 14.01, "B2GP-PLYP-D3(BJ)": 14.03, "CCSD(T)": 13.83}, "agreement": "They agree on its sign, and span 0.23 eV (2% of ωB97M-V's).", "of_which_eV": {"zero-point": -0.08, "spin–orbit": 0.0}}]}], "notes": ["In ωB97M-V the lowest dissociative ionisation here is e⁻ + MnMe(CO)2 → MnMe(CO)⁺ + CO + 2 e⁻, at 7.02 eV. It's the lowest in the other methods too.", "In ωB97M-V the lowest dissociative attachment here is e⁻ + MnMe(CO)2 → MnMe(CO)⁻ + CO, at -0.23 eV. It's the lowest in the other methods too."]}, "structures": [{"species": "MnMe(CO)2", "spin": "quintet", "⟨S²⟩_in_ωB97M-V": 6.23, "spins_relaxed": ["singlet", "triplet", "quintet"], "electronic_energies_of_other_low_spins_over_this_one_eV": {"triplet": {"ωB97M-V": 0.57, "PBE0-D3(BJ)": 0.51, "r²SCAN-D4": 0.09, "B2GP-PLYP-D3(BJ)": 0.52, "note": "This is a mixture of spins (⟨S²⟩ is 2.19 in ωB97M-V), so the pure triplet's gap may differ much."}}, "starts_relaxed": {"by the learned potential": 42, "by DFT": 4}, "in_ωB97X-D3(BJ)": {"parts": [{"part": "Mn", "count": 1, "Hirshfeld_charge_e": 0.29, "Hirshfeld_spin": 4.08}, {"part": "Me", "count": 1, "distances_Å": {"Mn–C": 2.061}, "Hirshfeld_charge_e": -0.28, "Hirshfeld_spin": 0.06}, {"part": "CO", "count": 2, "distances_Å": {"Mn–C": 2.042}, "Hirshfeld_charge_e": 0.0, "Hirshfeld_spin": -0.07}], "angles_degrees": {"C–Mn–C": [94, 133]}, "zero_point_energy_eV": 1.314, "atoms_Å": "Mn 0.000 0.000 0.000; C -0.692 -1.409 -1.335; H -0.350 -2.423 -1.095; H -0.384 -1.196 -2.366; H -1.789 -1.441 -1.338; C 0.573 -0.091 1.958; O 0.886 -0.161 3.048; C 0.315 2.012 -0.149; O 0.481 3.132 -0.253"}}, {"species": "MnMe(CO)2⁺", "spin": "sextet", "⟨S²⟩_in_ωB97M-V": 8.76, "spins_relaxed": ["doublet", "quartet", "sextet"], "starts_relaxed": {"by the learned potential": 26, "by DFT": 4}, "in_ωB97X-D3(BJ)": {"parts": [{"part": "Mn", "count": 1, "Hirshfeld_charge_e": 0.61, "Hirshfeld_spin": 4.72}, {"part": "Me", "count": 1, "distances_Å": {"Mn–C": 2.004}, "Hirshfeld_charge_e": -0.12, "Hirshfeld_spin": 0.12}, {"part": "CO", "count": 2, "distances_Å": {"Mn–C": 2.345}, "Hirshfeld_charge_e": 0.25, "Hirshfeld_spin": 0.08}], "angles_degrees": {"C–Mn–C": [101, 129]}, "zero_point_energy_eV": 1.316, "atoms_Å": "Mn 0.000 0.000 0.000; C -0.683 -1.362 -1.302; H -0.454 -2.381 -0.973; H -0.240 -1.219 -2.292; H -1.770 -1.283 -1.409; C 0.674 -0.280 2.229; O 0.974 -0.501 3.279; C 0.327 2.304 -0.295; O 0.454 3.389 -0.516"}}, {"species": "MnMe(CO)2⁻", "spin": "quartet", "⟨S²⟩_in_ωB97M-V": 4.56, "spins_relaxed": ["doublet", "quartet", "sextet"], "electronic_energies_of_other_low_spins_over_this_one_eV": {"doublet": {"ωB97M-V": 0.49, "PBE0-D3(BJ)": 0.47, "r²SCAN-D4": 0.05, "B2GP-PLYP-D3(BJ)": 0.2, "note": "This is a mixture of spins (⟨S²⟩ is 1.15 in ωB97M-V), so the pure doublet's gap may differ much."}}, "starts_relaxed": {"by the learned potential": 54, "by DFT": 7}, "in_ωB97X-D3(BJ)": {"parts": [{"part": "Mn", "count": 1, "Hirshfeld_charge_e": 0.06, "Hirshfeld_spin": 3.67}, {"part": "Me", "count": 1, "distances_Å": {"Mn–C": 2.111}, "Hirshfeld_charge_e": -0.4, "Hirshfeld_spin": 0.05}, {"part": "CO", "count": 2, "distances_Å": {"Mn–C": 1.923}, "Hirshfeld_charge_e": -0.33, "Hirshfeld_spin": -0.36}], "angles_degrees": {"C–Mn–C": [74, 143]}, "zero_point_energy_eV": 1.305, "atoms_Å": "Mn 0.000 0.000 0.000; C -0.698 -1.446 -1.371; H -0.309 -2.455 -1.172; H -0.450 -1.205 -2.415; H -1.796 -1.523 -1.325; C 0.600 0.242 1.811; O 0.976 0.567 2.871; C 0.366 1.877 0.196; O 0.633 2.980 0.486"}}], "notes_on_the_results": {"doubts": ["CCSD(T) is unsure, since its triples move it by 0.61 eV for e⁻ + MnMe(CO)2 → Mn(CO)2 + CH3⁻.", "In the reference determinant of B2GP-PLYP-D3(BJ), MnMe(CO)2 is a mixture of spins (⟨S²⟩ is 6.60, against 6.00 for a pure quintet), which makes B2GP-PLYP-D3(BJ) less sure.", "In ωB97M-V, MnMe(CO)2⁻ is a mixture of spins (⟨S²⟩ is 4.56, against 3.75 for a pure quartet), and no energy is corrected for that.", "In the reference determinant of CCSD(T), Mn(CO)2 is a mixture of spins (⟨S²⟩ is 4.17, against 3.75 for a pure quartet), which makes CCSD(T) and B2GP-PLYP-D3(BJ) less sure.", "The methods disagree on the spin of Mn(CO)2⁻: the quintet is lower in ωB97M-V, by up to 0.03 eV. The relaxed Mn(CO)2⁻ is taken as the triplet in every method.", "In ωB97M-V, Mn(CO)2⁻ is a mixture of spins (⟨S²⟩ is 3.42, against 2.00 for a pure triplet), and no energy is corrected for that.", "In the reference determinant of CCSD(T), MnMe(CO) is a mixture of spins (⟨S²⟩ is 6.70, against 6.00 for a pure quintet), which makes CCSD(T) and B2GP-PLYP-D3(BJ) less sure.", "MnMe(CO) keeps 1 imaginary mode, of up to 76i cm⁻¹, which pushing the atoms that way didn't remove.", "In ωB97M-V, MnMe(CO)⁻ is a mixture of spins (⟨S²⟩ is 4.63, against 3.75 for a pure quartet), and no energy is corrected for that.", "In ωB97M-V, MnMe(CO)2⁻ at the neutral's structure is a mixture of spins (⟨S²⟩ is 4.75, against 3.75 for a pure quartet), and no energy is corrected for that.", "In the reference determinant of CCSD(T), MnMe(CO)2 at the anion's structure is a mixture of spins (⟨S²⟩ is 6.49, against 6.00 for a pure quintet), which makes CCSD(T) and B2GP-PLYP-D3(BJ) less sure."]}, "run_times": ["search over shapes, conformers and spins, with the learned potential OrbMol-v2, 3 runs (5 to 9 atoms): 15 to 34 s each on 4 vCPUs (AMD EPYC).", "ωB97X-D3(BJ) relaxations of a neutral species, with its vibrations, and its single points in four functionals and with spin–orbit coupling, and its ions at that structure, its Hartree–Fock orbitals and its dipole in small fields, in PySCF, 5 runs (2 to 9 atoms): 21 to 1,378 s each on 4 vCPUs (AMD EPYC).", "CCSD(T) in a quadruple-zeta basis, in PySCF, 12 runs (5 to 9 atoms): 380 to 2,917 s each on 16 vCPUs (AMD EPYC).", "search over the ions' shapes, conformers and spins, with the learned potential OrbMol-v2, 4 runs (4 to 9 atoms): 24 to 43 s each on 4 vCPUs (AMD EPYC).", "ωB97X-D3(BJ) relaxations of a cation, with its vibrations, and its single points in four functionals and with spin–orbit coupling, in PySCF, 5 runs (2 to 9 atoms): 17 to 1,302 s each on 4 vCPUs (AMD EPYC).", "ωB97X-D3(BJ) relaxations of an anion, with its vibrations, and its single points in four functionals and with spin–orbit coupling, in PySCF, 4 runs (4 to 9 atoms): 29 to 1,815 s each on 4 vCPUs (AMD EPYC).", "CCSD(T) in a quadruple-zeta basis, in PySCF, 5 runs (2 to 4 atoms): 7 to 14 s each on 4 vCPUs (AMD EPYC).", "CCSD(T) in a quadruple-zeta basis, in PySCF, 6 runs (7 atoms): 319 to 921 s each on 8 vCPUs (AMD EPYC, Intel Xeon).", "ωB97X-D3(BJ) relaxations of an anion, in PySCF (2 atoms): 14 s on 4 vCPUs (AMD EPYC)."]}